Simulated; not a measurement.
{"material": "amorphous Al₀.₇Si₀.₃O₁.₂N₀.₃ on monolayer WSe₂", "family": "amorphous insulators on monolayer channels", "design": {"channel": "WSe2", "host": "Al", "guest": "Si", "share": 0.3, "nitrogen": 0.2}, "what": "one cell of amorphous Al₀.₇Si₀.₃O₁.₂N₀.₃", "formula": "Al35N15O60Si15", "method": "Quenched from the melt with the learned potential PET-MAD, which also gave the vibrations, and relaxed with its cell in r²SCAN (our DFT code). The gap with vibrations is from one snapshot, so its difference from the gap at rest is noisy. A gap is at Γ. It passes over one filled level for every 20 anions, and up to as many empty ones that are spread over fewer than ten atoms. Our DFT code is version 0.2.0, and VASP is version 6.6.1, in our patched build r10. PET-MAD gives forces in two ways, as the gradient of its energy and by a quicker direct prediction, which needn't agree with it. This cell was quenched with the gradient, and the glasses in the method's own check against measurements with the direct forces. The optical permittivity is from r²SCAN in VASP.", "check_against_measurements": {"summary": "This method failed its check, against 20 barriers for holes by photoemission on MoS₂ and WS₂ of one or more layers. A change of insulator was 1.31 eV off (root mean square), where 0.5 was allowed and predicting no change gives 1.28. The values were 1.0 eV off, and the worst, one each of TiO₂ and ZnO, 2.5 eV. Three changes of channel on silica were 0.95 eV off, against 0.57. Six conduction edges by internal photoemission were from 0.4 eV too low to 1.4 eV too high. These figures are from before hydrogen was tethered to the anions in the melt. The channel's gap, which the barrier for electrons subtracts, is unchecked, as are the density, the permittivity and the bonds.", "properties": {}}, "caveats": ["By our own rule, a cell is partly crystallised if its cations' strongest Bragg peak is over half a perfect crystal's. Glassy ones have 0.15 to 0.4 of it, and some lie between.", "The hybrid's gaps of these glasses can miss those of real films by about 2 eV either way. Silica's is 9.9 eV against a measured 8.9 (Afanas'ev and Stesmans, 2000)."], "quench_ps": 14.1, "partly_crystallised": false, "density_g_cm3": 2.812, "optical_permittivity_zz": 2.845, "gap_ev": {"r2scan": 3.909, "hse06": 4.847, "dielectric_dependent_pbe0": 6.516, "dielectric_dependent_pbe0_with_vibrations": 6.49}, "cations": {"Al": {"anions_around": 4.2, "median_bond_angstrom": 1.811}, "Si": {"anions_around": 4.067, "median_bond_angstrom": 1.664}}, "largest_force_left_ev_angstrom": 0.026, "structure_from_learned_potential": {"lattice_angstrom": [[11.442, 0.0, 0.0], [0.0, 11.442, 0.0], [0.0, 0.0, 11.442]], "sites_fractional": [["O", 0.5571, 0.7458, 0.0545], ["O", 0.1849, 0.7593, 0.8597], ["O", 0.9498, 0.9679, 0.528], ["N", 0.5049, 0.0212, 0.87], ["Al", 0.4515, 0.5506, 0.7673], ["O", 0.6852, 0.3144, 0.8838], ["Al", 0.5371, 0.0805, 0.7275], ["O", 0.8273, 0.155, 0.5412], ["Al", 0.3546, 0.972, 0.8569], ["O", 0.8856, 0.6938, 0.7008], ["O", 0.2094, 0.5213, 0.5186], ["O", 0.8708, 0.759, 0.4814], ["Al", 0.684, 0.0917, 0.5188], ["N", 0.2904, 0.9348, 0.7166], ["Al", 0.9822, 0.1223, 0.5175], ["O", 0.4818, 0.4229, 0.8452], ["Al", 0.87, 0.9003, 0.4033], ["Al", 0.1078, 0.4096, 0.5997], ["Al", 0.1708, 0.8342, 0.7255], ["Al", 0.478, 0.6566, 0.3772], ["Si", 0.7566, 0.7562, 0.7466], ["Si", 0.5246, 0.2976, 0.3974], ["Si", 0.8139, 0.1784, 0.6825], ["Al", 0.3331, 0.5205, 0.2484], ["O", 0.395, 0.8576, 0.1793], ["Al", 0.3549, 0.8951, 0.3302], ["Si", 0.9785, 0.0461, 0.0269], ["O", 0.0592, 0.009, 0.1322], ["Al", 0.5475, 0.9118, 0.4686], ["O", 0.0719, 0.3214, 0.0924], ["O", 0.2513, 0.0021, 0.2625], ["Al", 0.5384, 0.1038, 0.2686], ["O", 0.3833, 0.5329, 0.3968], ["N", 0.2709, 0.9612, 0.9861], ["Si", 0.4317, 0.7387, 0.117], ["O", 0.8151, 0.5105, 0.808], ["Al", 0.9713, 0.5302, 0.2846], ["Al", 0.2112, 0.4275, 0.8118], ["O", 0.5941, 0.1779, 0.4335], ["O", 0.807, 0.8871, 0.7089], ["O", 0.0524, 0.4018, 0.3164], ["O", 0.036, 0.1425, 0.3599], ["Al", 0.8437, 0.5932, 0.4954], ["Al", 0.318, 0.0261, 0.1216], ["N", 0.7061, 0.956, 0.0652], ["O", 0.6508, 0.7138, 0.6626], ["O", 0.1171, 0.7626, 0.5685], ["N", 0.4937, 0.9983, 0.5947], ["O", 0.4745, 0.0658, 0.1251], ["O", 0.1706, 0.5093, 0.9615], ["N", 0.0439, 0.2769, 0.5321], ["Al", 0.2488, 0.6305, 0.9176], ["Si", 0.6134, 0.6018, 0.5731], ["O", 0.8646, 0.2856, 0.3642], ["O", 0.4464, 0.2151, 0.7289], ["N", 0.7265, 0.7638, 0.8936], ["O", 0.8405, 0.9661, 0.2685], ["O", 0.4628, 0.2409, 0.2748], ["N", 0.4238, 0.3322, 0.5006], ["Si", 0.7715, 0.0403, 0.1719], ["N", 0.9106, 0.9405, 0.9483], ["Si", 0.9745, 0.6864, 0.0508], ["Al", 0.4073, 0.2883, 0.8697], ["Si", 0.7957, 0.8542, 0.9977], ["O", 0.7019, 0.9481, 0.4639], ["Si", 0.0031, 0.291, 0.3892], ["O", 0.5241, 0.6485, 0.8555], ["N", 0.474, 0.5513, 0.6095], ["Al", 0.8191, 0.4887, 0.0584], ["O", 0.2959, 0.1368, 0.5809], ["O", 0.9836, 0.5391, 0.5446], ["O", 0.8728, 0.1291, 0.0989], ["O", 0.4387, 0.6387, 0.2215], ["N", 0.2526, 0.2933, 0.8873], ["O", 0.678, 0.1279, 0.6804], ["O", 0.912, 0.103, 0.7438], ["Si", 0.3573, 0.2592, 0.6166], ["O", 0.8331, 0.5271, 0.3509], ["Al", 0.1412, 0.7088, 0.2391], ["Al", 0.9171, 0.9632, 0.7941], ["Al", 0.9191, 0.2824, 0.0819], ["Al", 0.3951, 0.2715, 0.1342], ["O", 0.4509, 0.7984, 0.4214], ["N", 0.6702, 0.5331, 0.0128], ["O", 0.6796, 0.13, 0.2222], ["Al", 0.9513, 0.5743, 0.7856], ["Al", 0.1683, 0.2274, 0.0002], ["O", 0.0428, 0.1463, 0.9539], ["Al", 0.0992, 0.6222, 0.493], ["O", 0.619, 0.3912, 0.3528], ["N", 0.2759, 0.3781, 0.6542], ["Al", 0.195, 0.8292, 0.0024], ["O", 0.2402, 0.7717, 0.3388], ["O", 0.2762, 0.939, 0.4812], ["O", 0.4825, 0.9909, 0.3496], ["Al", 0.5653, 0.0106, 0.013], ["Si", 0.8017, 0.3758, 0.8384], ["O", 0.3399, 0.4069, 0.1574], ["Al", 0.766, 0.3877, 0.3138], ["O", 0.0459, 0.6509, 0.3496], ["N", 0.0931, 0.7598, 0.0984], ["Si", 0.3591, 0.4701, 0.5382], ["O", 0.8378, 0.3093, 0.7196], ["O", 0.3248, 0.7079, 0.0271], ["Si", 0.6232, 0.664, 0.9532], ["O", 0.2747, 0.1773, 0.1046], ["Al", 0.936, 0.8265, 0.6125], ["O", 0.6138, 0.6483, 0.4384], ["O", 0.8106, 0.3704, 0.1618], ["O", 0.0295, 0.8869, 0.7267], ["Al", 0.5859, 0.4022, 0.9586], ["O", 0.9747, 0.6536, 0.9139], ["O", 0.0455, 0.898, 0.3524], ["Al", 0.1157, 0.4724, 0.0985], ["Al", 0.0968, 0.0227, 0.2755], ["O", 0.3015, 0.5626, 0.7952], ["O", 0.1936, 0.5652, 0.2042], ["O", 0.732, 0.5254, 0.5746], ["Si", 0.3426, 0.0008, 0.5944], ["O", 0.8859, 0.3709, 0.9577], ["N", 0.9625, 0.5512, 0.1228], ["O", 0.0712, 0.4741, 0.7442], ["O", 0.4894, 0.2858, 0.0104], ["O", 0.8523, 0.7567, 0.0864], ["Al", 0.1576, 0.8507, 0.4441]]}, "structure_after_r2scan": {"lattice_angstrom": [[11.122, -0.111, -0.129], [-0.111, 11.63, -0.088], [-0.129, -0.088, 11.578]], "sites_fractional": [["O", 0.5667, 0.7362, 0.0607], ["O", 0.1927, 0.7577, 0.8549], ["O", 0.9544, 0.9675, 0.5314], ["N", 0.5024, 0.0337, 0.8726], ["Al", 0.4534, 0.544, 0.7657], ["O", 0.6849, 0.3129, 0.8793], ["Al", 0.5382, 0.0867, 0.7314], ["O", 0.8294, 0.1519, 0.5457], ["Al", 0.3502, 0.9771, 0.8566], ["O", 0.8859, 0.6954, 0.704], ["O", 0.2119, 0.5227, 0.5212], ["O", 0.8697, 0.759, 0.4814], ["Al", 0.6765, 0.0915, 0.5271], ["N", 0.2922, 0.939, 0.7132], ["Al", 0.9867, 0.1216, 0.518], ["O", 0.4792, 0.4189, 0.8438], ["Al", 0.8678, 0.9025, 0.4063], ["Al", 0.1001, 0.4139, 0.5966], ["Al", 0.1748, 0.8315, 0.722], ["Al", 0.4793, 0.6573, 0.3789], ["Si", 0.756, 0.7555, 0.7503], ["Si", 0.5217, 0.2952, 0.3979], ["Si", 0.8241, 0.1763, 0.6856], ["Al", 0.3403, 0.5162, 0.2467], ["O", 0.4008, 0.8515, 0.181], ["Al", 0.3562, 0.8935, 0.3254], ["Si", 0.9714, 0.0516, 0.0325], ["O", 0.0614, 0.016, 0.1322], ["Al", 0.5488, 0.9118, 0.4709], ["O", 0.0764, 0.3361, 0.0932], ["O", 0.2523, 0.0015, 0.2596], ["Al", 0.5323, 0.1027, 0.273], ["O", 0.3847, 0.5313, 0.3958], ["N", 0.2669, 0.9608, 0.9838], ["Si", 0.4387, 0.7352, 0.1206], ["O", 0.8104, 0.507, 0.8023], ["Al", 0.9747, 0.5238, 0.2845], ["Al", 0.2081, 0.4272, 0.8074], ["O", 0.5938, 0.18, 0.436], ["O", 0.804, 0.8852, 0.7108], ["O", 0.0527, 0.3978, 0.3211], ["O", 0.0364, 0.1398, 0.3621], ["Al", 0.8401, 0.5922, 0.4872], ["Al", 0.3038, 0.0346, 0.1182], ["N", 0.7001, 0.956, 0.0672], ["O", 0.6474, 0.7096, 0.6662], ["O", 0.1238, 0.7623, 0.5675], ["N", 0.4997, 0.0055, 0.5938], ["O", 0.4657, 0.0689, 0.1274], ["O", 0.1741, 0.5134, 0.9564], ["N", 0.0424, 0.277, 0.5313], ["Al", 0.2571, 0.6304, 0.9094], ["Si", 0.6147, 0.5992, 0.5747], ["O", 0.8587, 0.2794, 0.3629], ["O", 0.4442, 0.2164, 0.7258], ["N", 0.7252, 0.7631, 0.8945], ["O", 0.8353, 0.9661, 0.2725], ["O", 0.4546, 0.2356, 0.2776], ["N", 0.4195, 0.3314, 0.4988], ["Si", 0.7662, 0.0392, 0.1773], ["N", 0.907, 0.9473, 0.948], ["Si", 0.9723, 0.6895, 0.0525], ["Al", 0.404, 0.2845, 0.8662], ["Si", 0.792, 0.8579, 0.9986], ["O", 0.7053, 0.9507, 0.4687], ["Si", 0.0012, 0.2874, 0.39], ["O", 0.5209, 0.6427, 0.8596], ["N", 0.4741, 0.548, 0.61], ["Al", 0.8215, 0.4837, 0.0602], ["O", 0.2911, 0.1358, 0.578], ["O", 0.9836, 0.5401, 0.5393], ["O", 0.8668, 0.1279, 0.1072], ["O", 0.4429, 0.6381, 0.2243], ["N", 0.2453, 0.2942, 0.8821], ["O", 0.6831, 0.13, 0.6876], ["O", 0.9238, 0.0997, 0.7445], ["Si", 0.3523, 0.2598, 0.6131], ["O", 0.8317, 0.5208, 0.3461], ["Al", 0.1447, 0.7043, 0.2377], ["Al", 0.9203, 0.9625, 0.7949], ["Al", 0.9241, 0.2777, 0.0723], ["Al", 0.4, 0.2703, 0.133], ["O", 0.4538, 0.7975, 0.4216], ["N", 0.6731, 0.5296, 0.0105], ["O", 0.6743, 0.1298, 0.2234], ["Al", 0.9483, 0.5764, 0.7863], ["Al", 0.1644, 0.2424, 0.0015], ["O", 0.0227, 0.1669, 0.9716], ["Al", 0.1031, 0.6231, 0.4925], ["O", 0.6155, 0.3875, 0.3478], ["N", 0.2723, 0.3767, 0.6517], ["Al", 0.2026, 0.8228, 0.0015], ["O", 0.2396, 0.7759, 0.3382], ["O", 0.2783, 0.9402, 0.4787], ["O", 0.485, 0.9885, 0.3519], ["Al", 0.5604, 0.0206, 0.0165], ["Si", 0.8042, 0.3756, 0.8364], ["O", 0.3569, 0.4078, 0.1539], ["Al", 0.7646, 0.3805, 0.3067], ["O", 0.0508, 0.6466, 0.3486], ["N", 0.0986, 0.7593, 0.0993], ["Si", 0.3575, 0.4679, 0.537], ["O", 0.8507, 0.3049, 0.7261], ["O", 0.3303, 0.7072, 0.0245], ["Si", 0.626, 0.659, 0.9556], ["O", 0.2687, 0.1832, 0.1016], ["Al", 0.9311, 0.8272, 0.6139], ["O", 0.6184, 0.6467, 0.4426], ["O", 0.8143, 0.3649, 0.1574], ["O", 0.031, 0.883, 0.7285], ["Al", 0.587, 0.3994, 0.9564], ["O", 0.9702, 0.6518, 0.9178], ["O", 0.0408, 0.8985, 0.3523], ["Al", 0.1143, 0.4842, 0.0896], ["Al", 0.0937, 0.021, 0.2777], ["O", 0.3003, 0.5596, 0.788], ["O", 0.1985, 0.5635, 0.2015], ["O", 0.7349, 0.5248, 0.5743], ["Si", 0.3432, 0.0045, 0.5925], ["O", 0.8893, 0.3754, 0.957], ["N", 0.9623, 0.5566, 0.1248], ["O", 0.0661, 0.4768, 0.7414], ["O", 0.4901, 0.2821, 0.007], ["O", 0.8527, 0.7645, 0.0863], ["Al", 0.1555, 0.8508, 0.4437]]}, "run_times": ["r²SCAN and HSE06 on the channel in our DFT code, 2 runs (3 to 12 atoms): 24 to 45 s each on 16 vCPUs (AMD EPYC, Intel Xeon).", "melt and quench of the film with PET-MAD, 16 runs (162 atoms): 1,344 to 4,142 s each on 4 vCPUs (AMD EPYC, Intel Xeon).", "relaxation of the sheet on the film with PET-MAD and D3, 16 runs (198 atoms): 381 to 976 s each on 4 vCPUs (AMD EPYC).", "r²SCAN+rVV10 relaxation of the stack in our DFT code, 16 runs (198 atoms): 73 to 324 s each on 16 vCPUs (AMD EPYC, Intel Xeon).", "melt, quench and vibrations of the glass with PET-MAD, on its energy's gradient, 6 runs (125 atoms): 3,963 to 4,292 s each on 4 vCPUs (AMD EPYC).", "r²SCAN relaxation of the glass in our DFT code, 6 runs (125 atoms): 87 to 322 s each on 16 vCPUs (AMD EPYC).", "levels of the glass in our DFT code, once with HSE06 and twice with dielectric-dependent PBE0, 6 runs (125 atoms): 143 to 251 s each on 16 vCPUs (AMD EPYC, Intel Xeon)."]}